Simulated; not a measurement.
{"formula": "K4MgU3O12", "space_group": "Im-3m", "property": "refractive index and optical absorption", "method": {"name": "r²SCAN by independent particles, moved to HSE06's gap, without excitons, local fields, phonons or spin–orbit coupling", "program": "dft", "known_error": "In our tests on 54 crystals with direct gaps over 1.2 eV, it missed the refractive index measured below the gap by 3% on average, while Abbe numbers were about a quarter too high, and absorption near the edge was often only half the measured."}, "notes": ["With an empty 5f shell, the real absorption can begin far under HSE06's gap. UO₃'s begins about 1 eV under it (Wei et al., Chem. Sci. 16, 6744, 2025), and uranyl salts absorb from 2.5 eV (Skrodzki et al., Sci. Rep. 8, 11629, 2018), though our HSE06 gives UO₂F₂ a gap of 5.0 eV. If p, d or f levels of uranium form a band edge, spin–orbit coupling mixes them, which can brighten a weak or forbidden transition, though not one that parity forbids. r²SCAN misplaces the f levels of uranium, so the transitions from or to them are unreliable.", "The onsets share the error of HSE06's gap. In our three tests on gaps that end in an empty f level, HSE06 without spin–orbit coupling lay 0 to 1.1 eV above the measured optical gap.", "The remaining notes are on the crystal's structure and ground state.", "Where empty 5f levels set the gap, that in r²SCAN can be far narrower than a hybrid functional's, and we haven't tested it against measurement.", "With spin–orbit coupling a gap in r²SCAN is usually too narrow, so it needn't be nearer the real one than the gap without."], "caution": "Some of these results are doubtful; see the notes after them.", "structure": {"cell": {"a": 8.468}, "sites": [["K", "8c", 0.25, 0.25, 0.25], ["Mg", "2a", 0, 0, 0], ["U", "6b", 0, 0.5, 0.5], ["O", "12d", 0.25, 0, 0.5], ["O", "12e", 0.2657, 0, 0]], "relaxed_in": "r²SCAN", "starting_structure": "a calculated one from the Alexandria database"}, "values": {"refractive_index_at_long_wavelengths": 1.99, "electronic_permittivity": 3.94, "refractive_index_at_589_nm": 2.04, "abbe_number": 24, "onset_of_direct_absorption_at_1_per_μm_eV": 4.36, "onset_above_band_gap_eV": 0.3, "onset_of_direct_absorption_at_10_per_μm_eV": 4.41, "direct_absorption_at_589_nm_per_μm": 0, "efficiency_of_an_ideal_solar_cell_0.5_μm_thick_by_direct_absorption_percent": 0.0}, "ground_state": {"method": "r²SCAN", "program": "dft", "energy_above_hull_meV_per_atom": 16, "magnetic_order": "none"}, "notes_on_the_results": {"notes": ["Every transition is moved up by 1.60 eV, which makes the least direct gap 4.10 eV, as in HSE06. The band gap in HSE06 is 4.06 eV, and without phonons nothing is absorbed between the two. The calculated cell is nearly 4 copies of a smaller one, whose bands it folds together, so the least direct gap here may be an indirect gap of that smaller cell.", "The transition across r²SCAN's least direct gap, at N in this cell's folded zone, is forbidden or nearly so: its Kane energy 2|p|²/m is under 0.01 eV. The first transition at that point whose mean Kane energy is 1 eV or more lies 2.29 eV higher.", "Up to 11 eV, the mean ε₂, smoothed by 0.1 eV, has peaks of 2.8 at 4.6 eV, 3.5 at 5.0 eV, 4.2 at 6.9 eV and 4.4 at 9.0 eV.", "Spin–orbit coupling, which is left out, narrows the band gap by 0.75 eV, and may move the onsets by as much."]}, "run_times": {"this_property": ["HSE06 single point with band energies (20 atoms, 3×3×3 k-mesh, bands at 4 k-points): 1.9 min on 16 vCPUs (Intel Xeon).", "r²SCAN single point with independent-particle optics (20 atoms, 4×4×4 k-mesh, 180 bands, k·p interpolation between the k-points): 30 s on 4 vCPUs (AMD EPYC).", "r²SCAN single point with independent-particle optics (20 atoms, 4×4×4 k-mesh, 1 k-point for the optics, 69 empty bands): 20 s on 4 vCPUs (Intel Xeon).", "Together these used 33 vCPU-minutes."]}}